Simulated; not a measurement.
{"fragment": "HI", "formula": "HI", "face": "W(110)", "about": "Part of a network of reactions for the thermal atomic layer deposition of W on itself. The slab was cut from the crystal at rev-vdW-DF2's lattice (a = 3.172 Å), and is 6.7 Å thick, with its lowest 50% of atoms held. In rev-vdW-DF2's tests of this slab with Cl, CO and an adatom, a finer k-mesh than the energies' moved an energy of adsorption by up to 0.04 eV (2.1%), a wider cell (where the site was the same) by 0.010 eV (0.5%), and more held layers by 0.02 eV (0.8%), where the percentages are of those energies' mean size.", "method": "Plane-wave PAW DFT. rev-vdW-DF2 made the structures and vibrations, from starts that learned potentials proposed, and r²SCAN+rVV10, optB88-vdW and RPBE are single points on those structures. optB88-vdW is close kin to rev-vdW-DF2, so their agreement shows little, and RPBE has no dispersion, so it binds large fragments too weakly. A star marks what is adsorbed. Each fragment is alone in its cell on a clean face, where a film that grows is crowded and rough. Energies are electronic, with no zero-point energy unless they say so. The slab is W64, with its lowest 32 atoms held, in a cell of 1.14 nm² by 22.5 Å, with a dipole correction. Its k-mesh is 3×3 for structures and 3×3 for energies, which are extrapolated from a Gaussian smearing of 0.2 eV. Each energy had a search for lower electronic states. rev-vdW-DF2's also tested for a magnet, and the other methods have spin only where it found one. Free molecules and solids were relaxed in rev-vdW-DF2 too, in cells and meshes of their own, and each method has one cutoff for them and the slab. Atoms count as bonded within 1.22 times the sum of their covalent radii plus 0.1 Å, and hollows of different stacking aren't told apart. Wavenumbers are with the slab held still, so by the reduced mass the stretch of a bond to one of its atoms is too low, by up to about half where that atom is much the lighter.", "search": "The learned potential PET-MAD relaxed 32 starts, which were made by docking it at random sites. It then tried 16 changes to the lowest. Another learned potential relaxed 48 more starts. DFT relaxed 2 of the proposed structures.", "known_errors": ["Against 9 binding energies of H, O and small molecules on Ru, Rh and Ir, derived from measurements, the mean absolute error was 0.33 eV (29% of the mean size) in rev-vdW-DF2, 0.49 (43%) in r²SCAN+rVV10, 0.33 (29%) in optB88-vdW and 0.29 (25%) in RPBE. In rev-vdW-DF2, all of them were too strong. RPBE's error is mostly that of NH₃ and two alkanes, which it binds too weakly or not at all. In rev-vdW-DF2, 7 differences between them of over 0.2 eV (0.61 on average) were 25% off, and 100% had the right sign. So rev-vdW-DF2 missed our pass mark (0.2 eV and 25%, with differences under 50% off and 85% right in sign). Trends between faces are barely tested. No measured case had a halogen, a precursor or a large ligand, or was on Mo or a compound.", "A random 75 early fragments were searched again, about three times as hard and from another seed. In rev-vdW-DF2 that found a state over 0.1 eV lower (3% of a mean formation energy) in 6 of them, by at most 0.8 eV. The larger ones among them had had about 50 to 65 starts on PET-MAD, where later ones have 112."], "first_starts_that_became_something_else_on_PET-MAD": {"H* + I*": 21}, "adsorption_energy_eV": {"reaction": "HI(g) → HI*", "rev-vdW-DF2": -0.84, "r²SCAN+rVV10": -0.99, "optB88-vdW": -0.79, "RPBE": -0.26, "range": "0.73 eV, 101% of their mean size (0.20 eV without RPBE)", "signs": "agree"}, "desorption": {"about": "Whole, by detailed balance with an ideal gas, assuming that every collision sticks with no barrier, on 15 sites a nm². It may react sooner. The adsorbate's atoms vibrate harmonically on a rigid slab, with imaginary modes and those under 50 cm⁻¹ raised to that, which understates the entropy of what is loosely bound.", "°C": [200, 300, 400], "rev-vdW-DF2_zero_point_change_on_adsorbing_eV": 0.02, "free_energy_of_adsorption_at_10_Pa_eV": {"rev-vdW-DF2": [0.25, 0.48, 0.7], "r²SCAN+rVV10": [0.1, 0.33, 0.55], "optB88-vdW": [0.3, 0.52, 0.75], "RPBE": [0.84, 1.06, 1.28]}, "log10_rate_constant_per_s": {"rev-vdW-DF2": [6.5, 8.0, 9.0], "r²SCAN+rVV10": [5.0, 6.7, 7.9], "optB88-vdW": [7.1, 8.4, 9.4], "RPBE": [12.8, 13.1, 13.4], "range": [7.8, 6.4, 5.5], "range_without_RPBE": [2.1, 1.7, 1.5]}}, "in_rev-vdW-DF2": {"bonded": "I to 2 W", "bonds_to_the_slab_Å": {"I1–W(s)": [2.83, 2.86]}, "own_bonds_Å": {"I1–H2": 1.73}, "bader_charge_e": -0.06, "bader_charges_e": {"I1": 0.05, "H2": -0.11}, "work_function_eV": {"clean": 5.02, "with_it": 4.5}, "d_band_centre_of_the_bonded_atoms_when_clean_eV": 0.0, "largest_move_of_a_slab_atom_Å": 0.06, "wavenumbers_cm-1": "37 60 103 356 423 1570", "structure_Å": "I1 0.00 0.00 2.50; H2 0.04 -1.54 3.29; W(s) -1.38 -0.23 0.04; W(s) 1.43 -0.26 0.04"}, "run_times": ["a search for a fragment's poses with the learned potential PET-MAD (66 atoms): 71 s on 16 vCPUs (AMD EPYC).", "relaxations with a learned potential, and not DFT (66 atoms): 9 s on one shared H100.", "rev-vdW-DF2 relaxation of a slab, 3 runs (64 to 66 atoms): 78 to 289 s each on 16 vCPUs (AMD EPYC, Intel Xeon).", "rev-vdW-DF2 single point on a slab, with a search for lower electronic states, 3 runs (64 to 66 atoms): 35 to 607 s each on 16 vCPUs (AMD EPYC, Intel Xeon).", "r²SCAN+rVV10 single point on a slab, with a search for lower electronic states, 2 runs (64 to 66 atoms): 196 to 221 s each on 16 vCPUs (Intel Xeon).", "optB88-vdW single point on a slab, with a search for lower electronic states, 2 runs (64 to 66 atoms): 62 to 75 s each on 16 vCPUs (AMD EPYC).", "RPBE single point on a slab, with a search for lower electronic states, 2 runs (64 to 66 atoms): 36 to 63 s each on 16 vCPUs (AMD EPYC, Intel Xeon).", "rev-vdW-DF2 force constants of an adsorbate by finite differences in the DFT code (66 atoms): 397 s on 16 vCPUs (Intel Xeon)."]}